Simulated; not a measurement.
{"formula": "NaSrCd2F8", "space_group": "Pmmm", "property": "plasma frequency and Fermi velocity", "method": {"name": "r²SCAN", "program": "The DFT code and BoltzTraP2 26.3.1", "known_error": "In our tests on 28 metals, its plasma frequencies missed the measured ones by 13% in the median and were mostly too high, most of all in the magnets Fe and FeSn, at 1.7 and 2.6 times the measured."}, "notes": ["BoltzTraP2 interpolated the bands from 555 irreducible k-points. The sums over the Fermi surface are at 300 K, without spin–orbit coupling. The plasma frequency is Drude's, unscreened. All electrons are taken to have one mean free path λ, which isn't calculated. Correlations that make electrons heavier are left out.", "These are the figures of the magnetic order that is given, and can change much with that order.", "The remaining notes are on the crystal's structure and ground state.", "r²SCAN can give a metal moments that are too large, or that the real one lacks, and can choose the wrong order."], "caution": "The crystal's structure or ground state is in some doubt; see the notes after the results.", "values": {"plasma_frequency_eV": 0.94, "rms_fermi_velocity_1e5_m_per_s": 0.86, "resistivity_times_mean_free_path_1e-16_ohm_m2": 57.9, "lowest_plasma_frequency_eV": 0.45, "highest_plasma_frequency_eV": 1.16, "resistivity_times_mean_free_path_along_best_axis_1e-16_ohm_m2": 41.9, "resistivity_times_mean_free_path_along_worst_axis_1e-16_ohm_m2": 126, "spin_polarisation_of_current_percent": -100}, "structure": {"cell": {"a": 3.853, "b": 5.603, "c": 7.629}, "sites": [["Na", "1a", 0, 0, 0], ["Sr", "1c", 0, 0, 0.5], ["Cd", "2t", 0.5, 0.5, 0.24], ["F", "2o", 0.5, 0.2603, 0], ["F", "2p", 0.5, 0.2692, 0.5], ["F", "4u", 0, 0.2656, 0.2428]], "relaxed_in": "r²SCAN", "starting_structure": "a calculated one from the Alexandria database"}, "ground_state": {"method": "r²SCAN", "program": "dft", "energy_above_hull_meV_per_atom": 60, "magnetic_order": "ferromagnetic", "kind_of_order_is_decided_in_this_method": false}, "notes_on_the_results": {"notes": ["The plasma frequency is 1.16 eV along a, 1.03 along c and 0.45 along b, with a root mean square of 0.94.", "The resistivity times λ is 41.9 × 10⁻¹⁶ Ω m² along a, 49.8 along c and 126 along b, with a harmonic mean of 57.9.", "The mean plasma frequency is 0.00 eV for the majority spin and 0.94 eV for the minority spin, which add in squares. In these sums the two spins have 0.00 and 0.62 states per eV and atom. With one relaxation time, the current's spin polarisation is 100%, in favour of the minority spin.", "The remaining notes are on the crystal's structure and ground state.", "The magnetic order is undecided, since the lowest states are too close to rank with confidence.", "The ground state's Fermi level lies about 0.3 eV below a gap of about 4.9 eV, with 1 hole between them for every 12 atoms. The crystal's carriers and moments are those of holes in its anions' p bands. A functional without exact exchange spreads such holes too far, and so can a hybrid on the same symmetric structure. A real crystal would probably trap them, on single anions or in bonds between two, and not be a magnetic metal."]}, "run_times": {"this_property": ["r²SCAN single point with band energies, 5 runs (12 atoms, 648 k-points, spin-polarised): from 25 s (bands at 90 k-points) to 50 s (bands at 320 k-points) on 16 vCPUs (Intel Xeon), summing to 3.1 min.", "BoltzTraP2, band interpolation and Boltzmann transport, 3 runs (12 atoms): from 4 s (11 bands, 90 irreducible k-points) to 5 s (12 bands, 555 irreducible k-points) on 4 vCPUs (AMD EPYC), summing to 14 s.", "Together these used 51 vCPU-minutes."]}}